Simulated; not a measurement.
{"formula": "In2Sn3S7", "space_group": "P2_1/m", "property": "dielectric response", "method": {"name": "r²SCAN perturbation theory, at 0 K", "program": "dft", "known_error": "In our tests against measurements, in r²SCAN, electronic permittivities of main-group and closed-shell compounds were typically 4% too high (65 crystals), and static ones over 40 were from 6 to 130% too high, the largest worst (8, mostly measured at room temperature)."}, "notes": ["In our tests on crystals that have gaps under 1.5 eV and no Pb or Bi, the electronic permittivity was up to 40% off.", "The indices and the reflectance, at normal incidence, hold well below the gap and above the vibrations, and the polarisability is by Clausius and Mossotti's relation. A single permittivity is a mean over directions, and the single index and the reflectance follow from the mean electronic permittivity. The principal indices are listed lowest first, and the birefringence is their spread.", "Tensors have x along a and y in the plane of a and b, and a Born tensor is that of the atom at its site's listed position, with a row for each direction of the field. An element's sites are numbered in the structure's order.", "The listed frequencies are harmonic, at Γ and transverse, with each degenerate set given once. Stability away from Γ wasn't calculated.", "The values leave out spin–orbit coupling."], "caution": "Some of these results are doubtful; see the notes after them.", "values": {"static_permittivity": 61.1, "electronic_permittivity": 10.1, "ionic_permittivity": 51.0, "refractive_index": 3.18, "principal_refractive_indices": [2.96, 3.226, 3.329], "birefringence": 0.369, "reflectance_below_the_gap": 0.271, "electronic_polarisability_Å3_per_formula_unit": 50.0, "static_permittivity_tensor": [[64.1, 0, -28.7], [0, 80.7, 0], [-28.7, 0, 38.5]], "electronic_permittivity_tensor": [[10.3, 0, -1.08], [0, 10.4, 0], [-1.08, 0, 9.5]], "born_charges_e": [{"site": "In1", "mean": 3.84, "tensor": [[3.41, 0, -0.07], [0, 4.25, 0], [-0.93, 0, 3.86]]}, {"site": "In2", "mean": 3.7, "tensor": [[3.23, 0, -0.42], [0, 3.97, 0], [-0.13, 0, 3.88]]}, {"site": "Sn1", "mean": 3.88, "tensor": [[4.49, 0, -0.22], [0, 4.05, 0], [-0.79, 0, 3.08]]}, {"site": "Sn2", "mean": 3.8, "tensor": [[3.92, 0, -0.54], [0, 3.93, 0], [-0.32, 0, 3.56]]}, {"site": "Sn3", "mean": 4.53, "tensor": [[4.63, 0, -0.23], [0, 5.2, 0], [0.8, 0, 3.77]]}, {"site": "S1", "mean": -2.78, "tensor": [[-3.24, 0, -0.87], [0, -1.98, 0], [-0.19, 0, -3.11]]}, {"site": "S2", "mean": -2.65, "tensor": [[-3.31, 0, -0.2], [0, -2.2, 0], [-0.76, 0, -2.43]]}, {"site": "S3", "mean": -2.46, "tensor": [[-3.44, 0, 0.62], [0, -2.31, 0], [0.64, 0, -1.63]]}, {"site": "S4", "mean": -3.55, "tensor": [[-2.21, 0, 1.33], [0, -4.88, 0], [0.5, 0, -3.55]]}, {"site": "S5", "mean": -2.53, "tensor": [[-1.84, 0, 0.16], [0, -3.08, 0], [-0.24, 0, -2.68]]}, {"site": "S6", "mean": -3.16, "tensor": [[-3.25, 0, 0.68], [0, -4.04, 0], [1.72, 0, -2.19]]}, {"site": "S7", "mean": -2.63, "tensor": [[-2.4, 0, -0.24], [0, -2.91, 0], [-0.31, 0, -2.58]]}], "infrared_active_frequencies_cm-1": [28, 30, 37, 40, 52, 54, 59, 59, 70, 101, 112, 124, 143, 154, 174, 176, 177, 187, 190, 195, 211, 218, 222, 227, 227, 240, 256, 270, 279, 283, 289, 303, 315], "permittivity_that_each_adds": [13.8, 14.9, 2.27, 1.41, 0.85, 0.04, 0.24, 0.52, 1.14, 2.24, 0.27, 0.06, 5.35, 1.43, 0.2, 2.22, 0.0, 2.13, 0.06, 0.06, 0.72, 0.25, 0.0, 0.08, 0.23, 0.11, 0.06, 0.24, 0.03, 0.05, 0.03, 0.02, 0.02], "other_optical_frequencies_cm-1": [29, 29, 43, 49, 59, 68, 72, 75, 82, 95, 101, 107, 116, 132, 140, 153, 168, 177, 179, 186, 190, 194, 201, 213, 231, 239, 240, 242, 246, 264, 266, 280, 290, 292, 307, 320], "highest_polar_longitudinal_frequency_cm-1": 320}, "structure": {"cell": {"a": 11.529, "b": 3.791, "c": 13.237, "beta": 105.67}, "sites": [["In", "2e", 0.0193, 0.25, 0.1247], ["In", "2e", 0.9717, 0.25, 0.6095], ["Sn", "2e", 0.302, 0.25, -0.0152], ["Sn", "2e", 0.3414, 0.25, 0.7202], ["Sn", "2e", 0.3894, 0.25, 0.389], ["S", "2e", 0.1053, 0.25, 0.8191], ["S", "2e", 0.1555, 0.25, 0.3275], ["S", "2e", 0.5892, 0.25, 0.734], ["S", "2e", 0.6037, 0.25, 0.1266], ["S", "2e", 0.6195, 0.25, 0.475], ["S", "2e", 0.8603, 0.25, 0.9394], ["S", "2e", 0.8833, 0.25, 0.4104]], "relaxed_in": "r²SCAN", "starting_structure": "a calculated one from the Materials Project"}, "ground_state": {"method": "r²SCAN", "program": "dft", "energy_above_hull_meV_per_atom": 41, "magnetic_order": "none"}, "notes_on_the_results": {"notes": ["The least direct gap is only 0.72 eV in r²SCAN, whose gaps are usually too narrow, so the electronic permittivity and the figures that grow with it may be too large. In our tests r²SCAN's ε∞ was 7% above measurement in GaAs, but 29% in Cu₂O, whose band edge has d states.", "Of the 51.0 that the ions add to the mean permittivity, 14.9 comes from the vibration at 30 cm⁻¹ (kinetic energy 85% Sn), 13.8 from that at 28 cm⁻¹ (68% Sn, 20% In and 12% S) and 5.35 from that at 143 cm⁻¹ (84% S and 12% In). The polar vibrations' mean frequency, weighted by what each adds and taken over inverse squares, is 37 cm⁻¹.", "The lowest optical vibration's kinetic energy is 68% Sn, 20% In and 12% S, and the highest one's 94% S.", "The structure's symmetry forbids piezoelectricity.", "The remaining notes are on the crystal's structure and ground state.", "At its size, the gap in r²SCAN is typically 20 to 40% too narrow, by our tests, and can be under half the real one."]}, "run_times": {"this_property": ["r²SCAN DFPT Γ-point phonons, permittivity and Born charges with their ground state (24 atoms, 72 k-points, further k-points of its own for the field's response): 3.8 min on 16 vCPUs (AMD EPYC).", "r²SCAN DFPT Γ-point phonons with their ground state (24 atoms, 288 k-points): 16 min on 16 vCPUs (Intel Xeon).", "Together these used 5.2 vCPU-hours."]}}